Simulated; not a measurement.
{"formula": "Fr2NaUCl6", "space_group": "Fm-3m", "property": "refractive index and optical absorption", "method": {"name": "r²SCAN+U by independent particles, moved to HSE06's gap, without excitons, local fields, phonons or spin–orbit coupling", "program": "dft", "known_error": "We have no test on magnets, and in our tests on 54 other crystals with direct gaps over 1.2 eV, it missed the refractive index measured below the gap by 3% on average."}, "notes": ["In a magnet one shift for all transitions is crude, and those within an ion's own shell, which colour many such crystals, are missing. With uranium, spin–orbit coupling could lower the edge by anything from almost nothing to about 1.2 eV, and no value from this spectrum is corrected for that. If p, d or f levels of uranium form a band edge, spin–orbit coupling mixes them, which can brighten a weak or forbidden transition, though not one that parity forbids. r²SCAN+U misplaces the f levels of uranium, so the transitions from or to them are unreliable.", "Spin–orbit coupling, which is left out, splits a partly filled f shell, and may change the gap and this spectrum markedly.", "The onsets share the error of HSE06's gap. We have no test on such magnets, and in our tests on four magnetic dioxides of actinides HSE06 missed the measured gap by 0.3 eV on average.", "The remaining notes are on the crystal's structure and ground state.", "Nearly all the compounds of Fr from which the hull is built are copies of like elements' compounds, so a missing competing phase is likelier than usual.", "The ground state's moments on uranium are the spins alone, without the orbital moments that spin–orbit coupling brings. The real moments on uranium, and their order, may be quite different, or they may vanish.", "In our tests on UO₂, CeO₂ and CeF₃, the gap in r²SCAN+U was about 1 to 3 eV too narrow (against the measured gaps in Chen and Kaltsoyannis, J. Phys. Chem. C 126, 11426, 2022; Lukens et al., Chemical Science, 2023; and Itoh et al., Journal of Luminescence, 2009).", "With spin–orbit coupling a gap in r²SCAN+U is usually too narrow, so it needn't be nearer the real one than the gap without.", "r²SCAN+U can choose the wrong magnetic order, or give one to a crystal that really has none."], "caution": "The crystal's structure or ground state is in some doubt; see the notes after the results.", "values": {"refractive_index_at_long_wavelengths": 1.72, "electronic_permittivity": 2.95, "refractive_index_at_589_nm": 1.76, "abbe_number": 16, "onset_of_direct_absorption_at_1_per_μm_eV": 2.99, "onset_above_band_gap_eV": 0.15, "onset_of_direct_absorption_at_10_per_μm_eV": 3.12, "direct_absorption_at_589_nm_per_μm": 0, "efficiency_of_an_ideal_solar_cell_0.5_μm_thick_by_direct_absorption_percent": 3.8}, "structure": {"cell": {"a": 11.029}, "sites": [["Fr", "8c", 0.25, 0.25, 0.25], ["Na", "4a", 0, 0, 0], ["U", "4b", 0.5, 0.5, 0.5], ["Cl", "24e", 0.2502, 0, 0]], "relaxed_in": "r²SCAN+U (U = 1 eV on uranium)", "starting_structure": "a guess, made by putting other elements into another crystal's structure, with its cell estimated from like compounds, by learned potentials and a fit to DFT's volumes"}, "ground_state": {"method": "r²SCAN+U", "program": "dft", "energy_above_hull_meV_per_atom": 0, "magnetic_order": "ferromagnetic", "kind_of_order_is_decided_in_this_method": false}, "notes_on_the_results": {"notes": ["Every transition is moved up by 0.41 eV, which makes the least direct gap 2.87 eV, as in HSE06. The band gap in HSE06 is 2.85 eV, and without phonons nothing is absorbed between the two.", "The transition across r²SCAN+U's least direct gap, at Γ, is forbidden or nearly so: its Kane energy 2|p|²/m is under 0.01 eV. No transition at that point up to 3.0 eV higher has a mean Kane energy of 1 eV.", "Up to 10 eV, the mean ε₂, smoothed by 0.1 eV, has peaks of 1.1 at 3.3 eV, 3.7 at 7.5 eV and 3.2 at 9.0 eV.", "Sunlight (AM1.5G) offers 2.8 mA/cm² above the band gap of 2.85 eV, of which a film 500 nm thick on a mirror, with no reflection at its front, absorbs 1.6. With only the radiative loss of a perfect absorber with that gap, a film's efficiency would be 3.8%.", "The remaining notes are on the crystal's structure and ground state.", "The magnetic order is undecided, since the lowest states are too close to rank with confidence. The spins lie 7.8 Å or more apart and hardly couple, so they would be paramagnetic at all but the lowest temperatures."]}, "run_times": {"this_property": ["HSE06 single point with band energies, 2 runs (10 atoms, 3×3×3 k-mesh, bands at 3 k-points, spin-polarised): 1.8 to 2.4 min each on 32 vCPUs (Intel Xeon).", "PBEsol+U single point, 3 runs (10 atoms, 2×2×2 k-mesh, spin-polarised): 8 to 17 s each on 4 vCPUs (Intel Xeon), summing to 34 s.", "PBEsol+U search for the lowest filling of the orbitals (10 atoms, 2×2×2 k-mesh, spin-polarised, light settings): 84 s on 4 vCPUs (Intel Xeon).", "r²SCAN+U single point with independent-particle optics, 2 runs (10 atoms, 128 k-points, spin-polarised): 52 s (1 k-point for the optics, 33 empty bands) and 14 min (70 empty bands, k·p interpolation between the k-points) on 4 vCPUs (Intel Xeon).", "Together these used 3.3 vCPU-hours."]}}